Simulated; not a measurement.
{"formula": "Cs2As2OF10", "space_group": "P2_1/m", "property": "spin–orbit splittings at the band edges", "method": {"name": "r²SCAN with spin–orbit coupling", "program": "dft", "known_error": "In our tests on 11 semiconductors with no atom heavier than tellurium, r²SCAN's split-off energies were typically 5% under the measured ones (in Carrier and Wei, arXiv:cond-mat/0403409), while its gaps are usually too narrow, and its spin splittings have had only one test against measurement (Sakano et al., arXiv:1205.3005)."}, "notes": ["The bands, and so the gap, were made self-consistent with spin–orbit coupling, with no atom moved.", "The crystal has an inversion, which with time reversal keeps every level twofold, so no band's spins are split.", "Coordinates of k are in the reciprocal axes of the conventional cell.", "The remaining notes are on the crystal's structure and ground state.", "The gap of a halide in r²SCAN is typically 25 to 35% too narrow, by our tests."], "structure": {"cell": {"a": 5.596, "b": 10.686, "c": 9.134, "beta": 104.79}, "sites": [["Cs", "4f", 0.1812, 0.0138, 0.2536], ["As", "2e", 0.2747, 0.25, 0.6147], ["As", "2e", 0.4885, 0.25, 0.981], ["O", "2e", 0.5037, 0.25, 0.7888], ["F", "2e", 0.0215, 0.25, 0.6923], ["F", "2e", 0.0658, 0.25, 0.4344], ["F", "2e", 0.4872, 0.25, 0.173], ["F", "2e", 0.5115, 0.25, 0.5226], ["F", "4f", 0.2664, 0.0846, 0.6079], ["F", "4f", 0.2623, 0.133, 0.9528], ["F", "4f", 0.2809, 0.6352, 0.9778]], "relaxed_in": "r²SCAN", "starting_structure": "a calculated one from the Materials Project"}, "values": {"r²SCAN_gap_without_the_coupling_eV": 5.37, "r²SCAN_gap_with_the_coupling_eV": 5.37, "valence_top_at": "near k = (0.33, 0, 0.33)", "conduction_bottom_at": "Γ", "valence_spin_splitting_meV": 0, "valence_spin_splitting_coefficient_α_eV_Å": 0, "conduction_spin_splitting_meV": 0, "conduction_spin_splitting_coefficient_α_eV_Å": 0}, "ground_state": {"method": "r²SCAN", "program": "dft", "energy_above_hull_meV_per_atom": 3, "magnetic_order": "none"}, "notes_on_the_results": {"notes": ["Without the coupling, neither edge is a threefold level that lies clear of the other bands, so no split-off energy is given."]}, "run_times": {"this_property": ["r²SCAN+SOC single point with band energies (30 atoms, 24 k-points, with a search for the band edges over many further k-points): 37 s on 16 vCPUs (AMD EPYC)."]}}